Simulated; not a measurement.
{"formula": "C11H9BrN2O2", "space_group": "P-1", "property": "relaxed structure and formation energy", "method": {"name": "r²SCAN+rVV10", "program": "dft", "known_error": "On molecular and organic crystals with hydrogen in our tests, none with a Hubbard U, it put 14 formation energies 0.1 eV per atom below their measured enthalpies, and made volumes 5% too small, on average. Its competing phases and elements may have used any of our builds. Put on one zero, their energies agreed within 0.13 meV per atom in nine of ten, but about one magnetic run in fifty ended in another state."}, "notes": ["The hull is built from a list of measured and predicted phases of these elements, in the same method. Most of those were relaxed by a learned potential and then loosely by DFT, which in a few left the potential's cell as it was.", "The formation energy leaves out zero-point energy, which matters with so much hydrogen, and in our tests those of compounds rich in N–H bonds lay 0.06 to 0.19 eV per atom below their measured enthalpies.", "The cohesive energy is relative to free atoms, and not to free molecules.", "An organic compound can lie far above the hull and still keep, since its bonds change only over high barriers.", "The groups are judged by their atoms' distances, and leave out bonds to metals.", "A label such as C1 counts that element's sites, in the structure's order.", "The formation energy is relative to graphite, H₂ molecules, O₂ molecules, N₂ molecules and solid Br₂.", "Our list of phases has no other structure of this formula, so none was compared.", "In a crystal of molecules, the gap in r²SCAN+rVV10 was typically 35 to 45% narrower than by G₀W₀ in our tests."], "values": {"formation_energy_eV_per_atom": -0.157, "energy_above_hull_meV_per_atom": 278, "cohesive_energy_eV_per_atom": 5.06, "band_gap_eV": 3.14, "gap_is_direct": false, "least_direct_gap_eV": 3.17, "density_g_per_cm3": 1.83, "volume_Å3_per_atom": 10.19, "magnetic_order": "none", "covalent_groups_of_non_metals_per_formula_unit": {"C11H9BrN2O2": 1}, "dimensions_of_bonding": 0, "is_polar": false, "nearest_neighbours_Å": {"H–N": 1.02, "H–O": 1.03, "C–H": 1.08, "C–N": 1.16, "C–O": 1.25, "C–C": 1.38, "C–Br": 1.91}, "neighbours": {"C1": "1 O at 1.25 Å, 1 N at 1.35 Å and 1 C at 1.47 Å", "C2, C5, C9 and C10": "1 H at 1.08 Å and 2 C at 1.38 to 1.40 Å (C–C–C 119 to 121°)", "C3": "2 C at 1.40 Å and 1 N at 1.41 Å", "C4": "1 O at 1.30 Å and 2 C at 1.39 and 1.48 Å", "C6": "3 C (1 at 1.39, 1 at 1.40 and 1 at 1.47 Å)", "C7": "3 H at 1.09 Å and 1 C at 1.48 Å", "C8": "2 C at 1.38 and 1.39 Å (121° apart) and 1 Br at 1.91 Å", "C11": "1 N at 1.16 Å and 1 C at 1.40 Å (N–C–C 178°)", "H1, H2, H3, H6, H7, H8 and H9": "1 C at 1.08 to 1.09 Å", "H4": "1 N at 1.02 Å, facing 1 N at 2.01 Å (N–H···N 165°)", "H5": "1 O at 1.03 Å, facing 1 O at 1.48 Å (O–H···O 153°)", "O1": "1 H at 1.03 Å and 1 C at 1.30 Å", "O2": "1 C at 1.25 Å", "N1": "1 H at 1.02 Å and 2 C at 1.35 and 1.41 Å (C–N–C 127°)", "N2": "1 C at 1.16 Å", "Br": "1 C at 1.91 Å"}, "lowest_mixture_of_other_formulas": [{"formula": "C", "share_of_atoms": 0.42}, {"formula": "(NH4)2CO3·H2O", "space_group": "Pnma", "share_of_atoms": 0.34, "formation_energy_eV_per_atom": -0.855, "structure_is_from": "OQMD"}, {"formula": "NH4Br", "space_group": "P-43m", "share_of_atoms": 0.24, "formation_energy_eV_per_atom": -0.6, "structure_is_from": "the Materials Project"}], "energy_above_that_mixture_meV_per_atom": 278}, "structure": {"cell": {"a": 4.871, "b": 9.219, "c": 11.614, "alpha": 79.02, "beta": 84.77, "gamma": 86.33}, "sites": [["C", "2i", 0.0055, 0.1888, 0.0976], ["C", "2i", 0.0394, 0.4441, 0.6882], ["C", "2i", 0.0358, 0.3346, 0.8954], ["C", "2i", 0.0538, 0.9692, 0.7059], ["C", "2i", 0.0644, 0.6557, 0.2151], ["C", "2i", 0.1366, 0.9286, 0.8197], ["C", "2i", 0.1876, 0.0821, 0.6139], ["C", "2i", 0.245, 0.5348, 0.7026], ["C", "2i", 0.241, 0.4286, 0.9079], ["C", "2i", 0.3455, 0.5283, 0.8113], ["C", "2i", 0.3458, 0.0066, 0.8523], ["H", "2i", 0.0413, 0.5497, 0.3965], ["H", "2i", 0.0322, 0.1628, 0.575], ["H", "2i", 0.3439, 0.138, 0.6477], ["H", "2i", 0.2337, 0.8278, 0.0345], ["H", "2i", 0.2146, 0.1702, 0.2541], ["H", "2i", 0.226, 0.7268, 0.225], ["H", "2i", 0.3196, 0.4235, 0.9924], ["H", "2i", 0.2807, 0.0279, 0.5429], ["H", "2i", 0.5061, 0.5995, 0.8216], ["O", "2i", 0.1508, 0.0935, 0.327], ["O", "2i", 0.1999, 0.2486, 0.1313], ["N", "2i", 0.0791, 0.7711, 0.0121], ["N", "2i", 0.4855, 0.9259, 0.121], ["Br", "2i", 0.3977, 0.671, 0.5716]], "relaxed_in": "r²SCAN+rVV10", "before_relaxation": {"source": "a measured one from the Crystallography Open Database", "space_group": "P-1", "cell": {"a": 4.991, "b": 9.373, "c": 11.887, "alpha": 77.39, "beta": 86.4, "gamma": 88.06}, "sites": [["C", "2i", 0.0048, 0.1892, 0.0978], ["C", "2i", 0.0329, 0.4453, 0.6939], ["C", "2i", 0.039, 0.3344, 0.896], ["C", "2i", 0.0627, 0.9677, 0.7078], ["C", "2i", 0.0661, 0.654, 0.2109], ["C", "2i", 0.1364, 0.9272, 0.8192], ["C", "2i", 0.1994, 0.0805, 0.6175], ["C", "2i", 0.238, 0.5336, 0.7054], ["C", "2i", 0.241, 0.4263, 0.9069], ["C", "2i", 0.3443, 0.5261, 0.8112], ["C", "2i", 0.3502, 0.005, 0.851], ["H", "2i", 0.0402, 0.5474, 0.3791], ["H", "2i", 0.1106, 0.0908, 0.5449], ["H", "2i", 0.1902, 0.1741, 0.6416], ["H", "2i", 0.194, 0.827, 0.035], ["H", "2i", 0.2005, 0.1611, 0.2752], ["H", "2i", 0.2083, 0.7154, 0.2185], ["H", "2i", 0.3102, 0.4214, 0.9803], ["H", "2i", 0.3878, 0.0511, 0.6064], ["H", "2i", 0.4858, 0.5882, 0.8183], ["O", "2i", 0.1387, 0.0945, 0.3288], ["O", "2i", 0.1944, 0.2504, 0.1311], ["N", "2i", 0.0738, 0.7731, 0.0115], ["N", "2i", 0.4825, 0.9311, 0.1223], ["Br", "2i", 0.3847, 0.671, 0.5745]]}}, "measured": ["The calculation began from the structure of COD 2009244 (Ghosh et al., Acta Crystallographica C, 1999, doi:10.1107/S0108270199011142)."], "notes_on_the_results": {"notes": ["DFT reaches this structure both by itself and after a learned potential has taken the relaxation's first steps. No distortion of lower symmetry was looked for, except any that an order of spins or orbitals brings, so the crystal may be unstable against one.", "Its volume ends 6% smaller than in the measured structure from which it began. The calculation leaves out thermal and zero-point expansion.", "The strongest bonds, judged by their lengths, form separate C₁₁H₉O₂N₂Br groups, and the shortest contact between those is H–N at 2.01 Å. Between atoms other than H it is N–N at 2.88 Å.", "No moments survive from a start with parallel spins.", "The band gap is indirect, from the zone-boundary point k = (0.5, 0, 0.5) to a point near k = (−0.1, 0.46, 0.17). The least direct gap lies at the zone-boundary point k = (0.5, 0.5, 0). Here k is in the reciprocal axes of the conventional cell."]}, "run_times": {"relaxation_and_ground_state": ["The learned potential PET-MAD, first guess at the structure, which DFT may not use (50 atoms): 34 s on 4 vCPUs (AMD EPYC).", "r²SCAN+rVV10 single point, 2 runs (50 atoms, 20 k-points, spin-polarised): 25 to 27 s each on 16 vCPUs (Intel Xeon).", "r²SCAN+rVV10 relaxation, 4 runs (50 atoms): from 10 s (20 k-points, 2 steps) to 63 s (20 k-points, 16 steps) on 16 vCPUs (Intel Xeon), summing to 2.6 min.", "r²SCAN+rVV10 single point with band energies, 2 runs (50 atoms, 20 k-points): 24 s (bands at 108 k-points) and 34 s (bands at 75 k-points) on 16 vCPUs (Intel Xeon).", "Together these used 74 vCPU-minutes."]}}